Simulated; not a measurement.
{"material": "amorphous Hf₇₀Al₃₀ oxide", "family": "amorphous high-κ oxides", "design": {"base": "Hf", "second": "Al", "second_percent": 30, "third": null, "third_percent": 0, "fourth": null, "fourth_percent": 0, "nitrogen": 0}, "nominal_atomic_percent": {"Al": 10.53, "Hf": 24.56, "O": 64.91}, "method": "The learned potential PET-MAD-S 1.6 cooled 6 melts of about 98 atoms (starting temperature 4000 to 4400 K) at 87 to 98 K/ps, with its pressure corrected to DFT's, to 45% of their starting temperature, and then to 300 K in a few ps. r²SCAN+rVV10 then relaxed each glass's atoms and volume at 0 K. Springs kept the hot anions from pairing. So fast a quench leaves more disorder than a real glass has, and the composition may really crystallise or unmix. VASP then calculated the cells in r²SCAN+rVV10 at one k-point, without spin. A cell counts as relaxed if no force is over 0.15 eV/Å. A learned potential proposes how the ions follow a strain or a field, and directions in which it slides are pinned. That can leave one cell's modulus a fifth too high. The moduli are Voigt's averages, an upper bound. Neighbours are counted within 1.32 times the cation's usual distance to its three nearest anions, and their means are over the cations. The mean bond length averages each kind of bond's median. The formation energy is from the elements' crystals and molecules, whose runs had their own cutoff and k-meshes, with no correction. The electrons' responses are plain r²SCAN's. The spectrum is of independent electrons on a finer mesh, with the empty bands raised by HSE06's shift. Tauc's line is fitted where α is 30,000 to 200,000 per cm, and no gap is given where it ends well below the cells' lowest transitions. The index is at 633 nm, from ε∞ in a finite field, with that spectrum's dispersion.", "check_against_measurements": {"summary": "Against measurements on dense films and bulk glasses of oxides and oxynitrides, this method's mean error, and its root-mean-square error in a change, were: density 1% low and 5% (45 cases); Young's modulus 18% low and 21% (29 cases); index 1% high and 3% (34 cases); dielectric constant κ 3% low and 37% (76 cases); Tauc gap 13% low and 23% (31 cases, and 1 with no value). Over amorphous materials of all sorts, they were 1% high and 2% for 50 bond lengths, and 1% high and 13% for 53 coordination numbers. No formation energy or thermal conductivity was compared.", "properties": {"density": {"bar": "met", "least_change_taken_as_resolved": "12%"}, "Young's modulus": {"bar": "missed, with an error in a change of 21% (23% among films), against a bar of 11% and 64% for predicting no change", "least_change_taken_as_resolved": "26%"}, "refractive index": {"bar": "missed, with an error in a change of 4.1% among films, against a bar of 3.5% and 19% for predicting no change", "least_change_taken_as_resolved": "7%"}, "dielectric constant κ": {"bar": "missed, with an error in a change of 37% (45% among films), against a bar of 15% and 90% for predicting no change", "least_change_taken_as_resolved": "57%"}, "Tauc gap": {"bar": "missed, with an error in a change of 23%, against a bar of 9% and 39% for predicting no change", "least_change_taken_as_resolved": "26%"}, "mean bond length": {"bar": "missed, with an error in a change of 2.7% among films, against a bar of 2% and 22% for predicting no change", "least_change_taken_as_resolved": "4%"}, "mean coordination number": {"bar": "missed, with an error in a change of 13% (15% among films), against a bar of 10% and 69% for predicting no change", "least_change_taken_as_resolved": "17%"}}}, "density_g_per_cm3": {"mean": 8.041, "standard_error": 0.092, "cells": 6}, "youngs_modulus_gpa": {"mean": 161.353, "standard_error": 5.082, "cells": 5}, "refractive_index": {"mean": 2.006, "standard_error": 0.006, "cells": 4}, "static_dielectric_constant": {"mean": 16.847, "standard_error": 0.241, "cells": 4}, "tauc_gap_ev": {"mean": 5.567, "standard_error": 0.078, "cells": 4}, "mean_coordination": {"mean": 5.87, "standard_error": 0.056, "cells": 6}, "mean_bond_length_angstrom": {"mean": 2.035, "standard_error": 0.005, "cells": 6}, "formation_energy_ev_per_atom": {"mean": -3.59, "standard_error": 0.011, "cells": 6}, "reuss_lower_bound_on_youngs_modulus_gpa": 143.61, "neighbours": {"Al": {"O": {"number": 4.548, "median_distance_angstrom": 1.796}}, "Hf": {"O": {"number": 6.434, "median_distance_angstrom": 2.108}}, "O": {"Al": {"number": 0.736, "median_distance_angstrom": 1.796}, "Hf": {"number": 2.436, "median_distance_angstrom": 2.108}}}, "spectrum": {"note": "Near and below the gap it includes the defect states that so fast a quench leaves.", "photon_energy_ev": [4.6, 5.1, 5.6, 6.1, 6.6, 7.1, 7.6, 8.1, 8.6], "epsilon_2": [0.0, 0.0, 0.051, 0.339, 1.13, 2.31, 3.53, 4.279, 4.632]}, "notes_on_the_results": {"remarks": ["Cell 5 gave no elastic constants. They came out unstable, which this method's noise can cause.", "HSE06's highest filled and lowest empty levels at Γ, which may be a defect's, lie 5.65, 5.72, 5.23, 5.31 eV apart in the cells. It puts the six levels on each side of the gap 1.12 eV further apart, on average, than r²SCAN does.", "Tauc's line is fitted to the cells' mean r²SCAN spectrum of independent electrons, raised by that much, where α is 30,000 to 200,000 cm⁻¹. α first reaches 10,000 cm⁻¹ at 5.70 eV and 100,000 cm⁻¹ at 6.45 eV.", "The cells' own indices are 2.013, 1.991, 2.015, 2.003, and those cells' mean density is 8.135 g/cm³."]}, "run_times": ["melt and quench on the learned potential PET-MAD-S 1.6 (with VASP's single points, to correct its pressure), 6 runs (97 to 102 atoms): 4,516 to 12,273 s each on 4 vCPUs (AMD EPYC).", "r²SCAN+rVV10 relaxation in VASP, 6 runs (97 to 102 atoms): 303 to 548 s each on 16 vCPUs (AMD EPYC).", "r²SCAN response to a field in VASP, 4 runs (97 atoms): 1,054 to 1,281 s each on 16 vCPUs (AMD EPYC).", "r²SCAN+rVV10 force constants in VASP, 4 runs (97 atoms): 450 to 812 s each on 16 vCPUs (AMD EPYC, Intel Xeon).", "r²SCAN+rVV10 elastic constants in VASP, 5 runs (97 to 100 atoms): 840 to 1,615 s each on 16 vCPUs (AMD EPYC, Intel Xeon).", "HSE06 levels in VASP, 4 runs (97 atoms): 152 to 215 s each on 16 vCPUs (AMD EPYC, Intel Xeon).", "r²SCAN optical spectrum in VASP, 4 runs (97 atoms): 481 to 1,071 s each on 16 vCPUs (AMD EPYC, Intel Xeon).", "r²SCAN+rVV10 elastic constants in VASP, with no result: 1,094 s on 16 vCPUs (AMD EPYC)."]}